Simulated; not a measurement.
{"formula": "TaCoSn", "space_group": "F-43m", "property": "infrared spectrum", "method": {"name": "r²SCAN, from the harmonic vibrations at Γ and the Born charges", "program": "dft", "known_error": "In our tests of r²SCAN on 200 measured infrared and Raman lines of 41 crystals, half of the frequencies were within 1.6% and nine in ten within 7%, soft ones worst, but no intensity was compared with a measurement."}, "notes": ["By symmetry, the optical modes are 2T2, seen in both Raman and infrared spectra.", "The lines are at their harmonic, transverse frequencies. Stability away from Γ wasn't calculated. Intensities are areas, averaged over directions and for a mole of the formula as it's written. A relative one has the largest as 100. Only the main shares of the kinetic energy are given.", "The values leave out spin–orbit coupling.", "The remaining notes are on the crystal's structure and ground state.", "In an intermetallic compound, boride, carbide or silicide of a transition metal, the gap in r²SCAN can be too wide as well as too narrow."], "values": {"infrared_active_lines": 2, "strongest_line_cm-1": 261, "its_intensity_km_per_mol": 1830, "total_intensity_km_per_mol": 1976, "highest_polar_longitudinal_frequency_cm-1": 316, "lines": [{"frequency_cm-1": 184, "symmetry": "T2", "relative_intensity": 8, "raman_active": true, "kinetic_energy": "Sn 51%, Ta 46%"}, {"frequency_cm-1": 261, "symmetry": "T2", "relative_intensity": 100, "raman_active": true, "kinetic_energy": "Co 80%, Sn 16%"}]}, "structure": {"cell": {"a": 5.919}, "sites": [["Ta", "4a", 0, 0, 0], ["Co", "4c", 0.25, 0.25, 0.25], ["Sn", "4b", 0.5, 0.5, 0.5]], "relaxed_in": "r²SCAN", "starting_structure": "a calculated one from the Materials Cloud three-dimensional crystals database, as copied in the data set Massive Atomic Diversity"}, "ground_state": {"method": "r²SCAN", "program": "dft", "energy_above_hull_meV_per_atom": 0, "magnetic_order": "none"}, "notes_on_the_results": {"notes": ["The Born charges, as means over directions and each element's atoms, are 4.04 for Ta, −5.75 for Co and 1.71 for Sn. A flat surface's strongest phonon polariton, at which the permittivity is −1, lies at 314 cm⁻¹."]}, "run_times": {"this_property": ["r²SCAN DFPT Γ-point phonons, permittivity and Born charges with their ground state (3 atoms, 7×7×7 k-mesh, 8×8×8 k-mesh for the field's response in a reduced basis): 69 s on 4 vCPUs (AMD EPYC)."]}}